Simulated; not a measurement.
{"formula": "Mg2ZrNbN4", "space_group": "P2/m", "property": "relaxed structure and formation energy", "method": {"name": "r²SCAN", "program": "dft", "known_error": "On compounds other than oxides and halides in our tests, it missed measured formation enthalpies by 0.06 eV per atom and volumes by 1.6% on average. Its competing phases and elements may have used any of our builds. Put on one zero, their energies agreed within 0.13 meV per atom in nine of ten, but about one magnetic run in fifty ended in another state."}, "notes": ["A learned potential took the relaxation's first steps, and DFT finished it. No distortion of lower symmetry was looked for, except any that an order of spins or orbitals brings, so the crystal may be unstable against one.", "The hull is built from a list of measured and predicted phases of these elements, in the same method. Most of those were relaxed by a learned potential and then loosely by DFT, which in a few left the potential's cell as it was.", "In our tests the cohesive energies of 22 transition metals missed by 0.4 eV per atom on average, and a compound carries its elements' errors in proportion.", "The states at the Fermi level are averaged over about 0.1 eV.", "A label such as Mg1 counts that element's sites, in the structure's order.", "The formation energy is relative to hcp Mg, ω-Zr (lower in r²SCAN than its usual form), bcc Nb and N₂ molecules.", "Our list of phases has no other structure of this formula, so none was compared."], "structure": {"cell": {"a": 5.44, "b": 3.128, "c": 5.437, "beta": 109.28}, "sites": [["Mg", "1a", 0, 0, 0], ["Mg", "1e", 0.5, 0.5, 0], ["Zr", "1f", 0, 0.5, 0.5], ["Nb", "1g", 0.5, 0, 0.5], ["N", "2m", 0.2554, 0, 0.7411], ["N", "2n", 0.2572, 0.5, 0.2577]], "relaxed_in": "r²SCAN", "before_relaxation": {"source": "a calculated one from the Alexandria database", "space_group": "P2/m", "cell": {"a": 5.472, "b": 3.152, "c": 5.487, "beta": 109.3}, "sites": [["Mg", "1a", 0, 0, 0], ["Mg", "1e", 0.5, 0.5, 0], ["Zr", "1f", 0, 0.5, 0.5], ["Nb", "1g", 0.5, 0, 0.5], ["N", "2m", 0.2548, 0, 0.743], ["N", "2n", 0.2577, 0.5, 0.2565]]}}, "values": {"formation_energy_eV_per_atom": -1.392, "energy_above_hull_meV_per_atom": 69, "cohesive_energy_eV_per_atom": 5.73, "band_gap_eV": 0.0, "states_at_fermi_level_per_eV_per_atom": 0.22, "unenhanced_sommerfeld_coefficient_mJ_per_K2_per_mol_of_atoms": 0.52, "density_g_per_cm3": 5.49, "volume_Å3_per_atom": 10.92, "magnetic_order": "none", "dimensions_of_bonding": 3, "is_polar": false, "nearest_neighbours_Å": {"Nb–N": 2.15, "Zr–N": 2.21, "Mg–N": 2.22}, "neighbours": {"Mg1": "6 N (4 at 2.25 and 2 at 2.28 Å) [MgN₆ octahedron]", "Mg2": "6 N (2 at 2.22 and 4 at 2.23 Å) [MgN₆ octahedron]", "Zr": "6 N (4 at 2.21 and 2 at 2.22 Å), 2 Zr at 3.13 Å, 6 Mg (4 at 3.14 and 2 at 3.15 Å) and 4 Nb at 3.14 Å [ZrN₆ octahedron]", "Nb": "6 N (2 at 2.15 and 4 at 2.19 Å), 2 Nb at 3.13 Å, 6 Mg (4 at 3.14 and 2 at 3.15 Å) and 4 Zr at 3.14 Å [NbN₆ octahedron]", "N1": "1 Nb at 2.15 Å, 2 Zr at 2.21 Å and 3 Mg (2 at 2.23 and 1 at 2.28 Å)", "N2": "2 Nb at 2.19 Å, 1 Zr at 2.22 Å and 3 Mg (1 at 2.22 and 2 at 2.25 Å)"}, "shortest_distances_of_other_pairs_Å": {"Mg–Mg": 3.13}, "lowest_mixture_of_other_formulas": [{"formula": "MgZrN2", "space_group": "I4_1/amd", "share_of_atoms": 0.5, "formation_energy_eV_per_atom": -1.609, "structure_is_from": "the Materials Project"}, {"formula": "MgNb2N3", "space_group": "P6_3/mcm", "share_of_atoms": 0.25, "formation_energy_eV_per_atom": -1.381, "structure_is_from": "our own calculations"}, {"formula": "Mg2NbN3", "space_group": "C2/c", "share_of_atoms": 0.25, "formation_energy_eV_per_atom": -1.241, "structure_is_from": "the Materials Project"}], "energy_above_that_mixture_meV_per_atom": 69}, "notes_on_the_results": {"notes": ["Through its 6 N, Mg1 shares edges with 6 Mg, 4 Zr and 2 Nb, and corners with 6 Nb. Through its 6 N, Mg2 shares edges with 6 Mg, 2 Zr and 4 Nb, and corners with 6 Zr. Through its 6 N, Zr shares edges with 6 Mg, 2 Zr and 4 Nb, and corners with 6 Mg. Through its 6 N, Nb shares edges with 6 Mg, 4 Zr and 2 Nb, and corners with 6 Mg.", "No lower state came from starting with parallel or opposed spins."]}, "run_times": {"relaxation_and_ground_state": ["The learned potential PET-MAD, first guess at the structure, which DFT may not use (8 atoms): 11 s on 4 vCPUs (AMD EPYC).", "r²SCAN single point, 7 runs (8 atoms): from 8 s (384 k-points, light settings) to 14 s (384 k-points, spin-polarised, light settings) on 4 vCPUs (AMD EPYC), summing to 71 s.", "r²SCAN single point, 6 runs: from 6 s (8 atoms, 960 k-points) to 12 s (16 atoms, 192 k-points, spin-polarised, light settings) on 16 vCPUs (AMD EPYC), summing to 56 s.", "r²SCAN relaxation, 2 runs (8 atoms): 11 s (420 k-points, 6 steps) and 12 s (960 k-points, 4 steps) on 16 vCPUs.", "r²SCAN single point with band energies (8 atoms, 490 k-points, bands at 690 k-points): 10 s on 16 vCPUs (AMD EPYC).", "Together these used 29 vCPU-minutes."]}}